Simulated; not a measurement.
{"formula": "BiSBr", "space_group": "Pnma", "property": "cell", "units": {"volume": "Å³ per atom", "a": "Å", "b": "Å", "c": "Å"}, "notes": ["A calculated cell leaves out zero-point and thermal expansion, unless its method names them.", "The starting structure is a calculated one from the Materials Project, with 12 atoms in the primitive cell.", "A method without structure_from relaxed the crystal itself. Its time sums all of its runs on this crystal, with any search of magnetic orders. A method with structure_from starts from that ground state, whose runs its time leaves out, and so does one with relaxed_again_from, which then relaxes the crystal by its own method. Runs on elements and free atoms, which many crystals share, are mostly left out too. Machines differ, so like runs' times can differ severalfold. K-points are counted before symmetry."], "caution": "Some of these results are doubtful; see the notes after them.", "calculated": {"the local density approximation": [{"method": "LDA", "program": "our DFT code", "values": {"volume": 25.45, "a": 7.982, "b": 3.998, "c": 9.568}, "vCPU_hours": 0.16, "longest_run": "Our DFT code, LDA relaxation (12 atoms, 36 k-points, 12 steps): 68 s on 4 vCPUs (Intel Xeon)"}], "GGAs": [{"method": "AM05", "program": "VASP 6.6.1", "caution": "Some of these results are doubtful; see the notes after them.", "values": {"volume": 30.83, "a": 8.025, "b": 4.001, "c": 11.523}}, {"method": "BLYP", "program": "our DFT code", "caution": "Some of these results are doubtful; see the notes after them.", "values": {"volume": 41.81, "a": 8.884, "b": 4.215, "c": 13.398}, "vCPU_hours": 0.34, "longest_run": "Our DFT code, BLYP relaxation, unconverged (12 atoms, 36 k-points, 30 steps): 3.5 min on 4 vCPUs (Intel Xeon)"}, {"method": "PBE", "program": "VASP 6.6.1", "caution": "Some of these results are doubtful; see the notes after them.", "values": {"volume": 32.09, "a": 8.181, "b": 4.067, "c": 11.574}}, {"method": "PBE", "program": "our DFT code", "caution": "Some of these results are doubtful; see the notes after them.", "values": {"volume": 32.06, "a": 8.179, "b": 4.067, "c": 11.565}, "vCPU_hours": 0.25, "longest_run": "Our DFT code, PBE relaxation (12 atoms, 36 k-points, 23 steps): 2.1 min on 4 vCPUs (Intel Xeon)"}, {"method": "PBEsol", "program": "our DFT code", "values": {"volume": 26.8, "a": 8.12, "b": 4.024, "c": 9.842}, "vCPU_hours": 0.16, "longest_run": "Our DFT code, PBEsol relaxation (12 atoms, 36 k-points, 12 steps): 64 s on 4 vCPUs (Intel Xeon)"}, {"method": "PBEsol", "program": "VASP 6.6.1", "values": {"volume": 26.84, "a": 8.121, "b": 4.023, "c": 9.859}}, {"method": "revPBE", "program": "our DFT code", "caution": "Some of these results are doubtful; see the notes after them.", "values": {"volume": 41.08, "a": 9.126, "b": 4.17, "c": 12.954}, "vCPU_hours": 0.34, "longest_run": "Our DFT code, revPBE relaxation, unconverged (12 atoms, 36 k-points, 30 steps): 3.4 min on 4 vCPUs (Intel Xeon)"}, {"method": "RPBE", "program": "our DFT code", "caution": "Some of these results are doubtful; see the notes after them.", "values": {"volume": 42.64, "a": 9.649, "b": 4.199, "c": 12.629}, "vCPU_hours": 0.43, "longest_run": "Our DFT code, RPBE relaxation (12 atoms, 36 k-points, 29 steps): 3.7 min on 4 vCPUs (Intel Xeon)"}], "GGAs with dispersion forces": [{"method": "BEEF-vdW", "program": "VASP 6.6.1", "values": {"volume": 31.22, "a": 8.604, "b": 4.136, "c": 10.527}}, {"method": "optB86b-vdW", "program": "VASP 6.6.1", "values": {"volume": 27.28, "a": 8.207, "b": 4.061, "c": 9.825}}, {"method": "optB88-vdW", "program": "VASP 6.6.1", "values": {"volume": 27.99, "a": 8.286, "b": 4.092, "c": 9.905}}, {"method": "PBE+D3", "program": "our DFT code", "values": {"volume": 26.81, "a": 8.167, "b": 4.056, "c": 9.711}, "vCPU_hours": 0.16, "longest_run": "Our DFT code, PBE+D3 relaxation (12 atoms, 36 k-points, 12 steps): 67 s on 4 vCPUs (Intel Xeon)"}, {"method": "rev-vdW-DF2", "program": "VASP 6.6.1", "values": {"volume": 27.44, "a": 8.224, "b": 4.07, "c": 9.838}}, {"method": "revPBE+D3", "program": "our DFT code", "values": {"volume": 26.05, "a": 8.088, "b": 4.048, "c": 9.548}, "vCPU_hours": 0.15, "longest_run": "Our DFT code, revPBE+D3 relaxation (12 atoms, 36 k-points, 9 steps): 49 s on 4 vCPUs (Intel Xeon)"}, {"method": "rVV10", "program": "VASP 6.6.1", "values": {"volume": 28.23, "a": 8.297, "b": 4.128, "c": 9.893}}, {"method": "vdW-DF-cx", "program": "VASP 6.6.1", "values": {"volume": 26.66, "a": 8.122, "b": 4.037, "c": 9.756}}, {"method": "vdW-DF2", "program": "VASP 6.6.1", "values": {"volume": 31.52, "a": 8.71, "b": 4.239, "c": 10.247}}, {"method": "vdW-DF3-opt2", "program": "VASP 6.6.1", "values": {"volume": 27.11, "a": 8.185, "b": 4.063, "c": 9.781}}], "meta-GGAs": [{"method": "LAK", "program": "VASP 6.6.1", "values": {"volume": 29.98, "a": 8.511, "b": 4.173, "c": 10.131}}, {"method": "MS2", "program": "VASP 6.6.1", "values": {"volume": 28.36, "a": 8.227, "b": 4.034, "c": 10.253}}, {"method": "OFR2", "program": "VASP 6.6.1", "values": {"volume": 27.32, "a": 8.198, "b": 4.033, "c": 9.918}}, {"method": "revTPSS", "program": "VASP 6.6.1", "values": {"volume": 27.91, "a": 8.177, "b": 4.046, "c": 10.121}}, {"method": "r²SCAN", "program": "our DFT code", "values": {"volume": 28.83, "a": 8.372, "b": 4.08, "c": 10.128}, "vCPU_hours": 0.25, "longest_run": "Our DFT code, r²SCAN relaxation (12 atoms, 36 k-points, 8 steps): 72 s on 4 vCPUs (Intel Xeon)"}, {"method": "r²SCAN", "program": "VASP 6.6.1", "values": {"volume": 28.86, "a": 8.365, "b": 4.08, "c": 10.147}}, {"method": "r²SCAN", "program": "ABINIT 10.8.3", "values": {"volume": 28.86, "a": 8.369, "b": 4.084, "c": 10.134}}, {"method": "r²SCAN+D3", "program": "our DFT code", "values": {"volume": 27.48, "a": 8.246, "b": 4.06, "c": 9.848}, "vCPU_hours": 0.21, "longest_run": "Our DFT code, r²SCAN+D3 relaxation (12 atoms, 36 k-points, 8 steps): 67 s on 4 vCPUs (Intel Xeon)"}, {"method": "r²SCAN+D4", "program": "our DFT code", "values": {"volume": 27.76, "a": 8.277, "b": 4.065, "c": 9.901}, "vCPU_hours": 0.24, "longest_run": "Our DFT code, r²SCAN+D4 relaxation (12 atoms, 36 k-points, 10 steps): 86 s on 4 vCPUs (Intel Xeon)"}, {"method": "r²SCAN+rVV10", "program": "our DFT code", "values": {"volume": 27.35, "a": 8.23, "b": 4.06, "c": 9.821}, "vCPU_hours": 0.4, "longest_run": "Our DFT code, r²SCAN+rVV10 single point (12 atoms, 36 k-points, spin-polarised): 54 s on 4 vCPUs (Intel Xeon)"}, {"method": "r²SCAN-L", "program": "VASP 6.6.1", "values": {"volume": 28.65, "a": 8.332, "b": 4.083, "c": 10.105}}, {"method": "SCAN", "program": "VASP 6.6.1", "values": {"volume": 28.3, "a": 8.29, "b": 4.061, "c": 10.086}}], "hybrid functionals": [{"method": "B3LYP", "program": "our DFT code", "caution": "Some of these results are doubtful; see the notes after them.", "values": {"volume": 37.26, "a": 8.558, "b": 4.151, "c": 12.588}, "vCPU_hours": 7.0, "longest_run": "Our DFT code, B3LYP relaxation (12 atoms, 20 k-points, 27 steps): 22 min on 16 vCPUs (Intel Xeon)"}, {"method": "HSE06", "program": "our DFT code", "values": {"volume": 30.56, "a": 8.234, "b": 4.054, "c": 10.986}, "vCPU_hours": 2.5, "longest_run": "Our DFT code, HSE06 relaxation (12 atoms, 20 k-points, 13 steps): 5.8 min on 16 vCPUs (AMD EPYC)"}, {"method": "HSE06", "program": "VASP 6.6.1", "values": {"volume": 29.47, "a": 8.371, "b": 4.07, "c": 10.38}}, {"method": "HSE06+D3", "program": "our DFT code", "values": {"volume": 25.84, "a": 8.033, "b": 4.015, "c": 9.615}, "vCPU_hours": 1.9, "longest_run": "Our DFT code, HSE06+D3 relaxation (12 atoms, 20 k-points, 9 steps): 4.9 min on 16 vCPUs (AMD EPYC)"}, {"method": "HSEsol", "program": "our DFT code", "values": {"volume": 27.15, "a": 8.121, "b": 4.018, "c": 9.983}, "vCPU_hours": 1.7, "longest_run": "Our DFT code, HSEsol relaxation (12 atoms, 20 k-points, 9 steps): 4.7 min on 16 vCPUs (AMD EPYC)"}, {"method": "PBE0", "program": "our DFT code", "values": {"volume": 30.26, "a": 8.244, "b": 4.053, "c": 10.866}, "vCPU_hours": 2.9, "longest_run": "Our DFT code, PBE0 relaxation (12 atoms, 20 k-points, 12 steps): 7.4 min on 16 vCPUs (AMD EPYC)"}, {"method": "r²SCAN0", "program": "our DFT code", "values": {"volume": 28.62, "a": 8.32, "b": 4.065, "c": 10.154}, "vCPU_hours": 1.8, "longest_run": "Our DFT code, r²SCAN0 relaxation (12 atoms, 20 k-points, 6 steps): 3.1 min on 16 vCPUs (AMD EPYC)"}, {"method": "r²SCANh", "program": "our DFT code", "values": {"volume": 28.78, "a": 8.345, "b": 4.074, "c": 10.157}, "vCPU_hours": 1.0, "longest_run": "Our DFT code, r²SCANh relaxation (12 atoms, 20 k-points, 6 steps): 2.1 min on 16 vCPUs (AMD EPYC)"}]}, "notes_on_the_results": {"notes_on_several_methods": [{"methods": ["AM05", "BLYP", "PBE", "revPBE", "RPBE", "B3LYP"], "note": "Its relaxation moved far from the starting structure, so its bonding may differ from the real crystal's."}, {"methods": ["BLYP", "revPBE", "RPBE", "B3LYP"], "note": "Its layers, chains or molecules are all but unbound in this functional, so its volume probably depends on where the relaxation stopped."}]}}